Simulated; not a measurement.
{"formula": "BeTe0.969S0.031", "space_group": "F-43m", "property": "random alloy", "of": {"alloy": "BeTe1-xSx", "x": 0.031}, "method": {"name": "r²SCAN on a special quasirandom cell of 130 atoms, at 0 K and without the entropy of mixing; the gap is HSE06's without spin–orbit coupling, self-consistent on one k-point, plus what a dense mesh adds in the end members, and with degenerate band edges averaged", "program": "The DFT code, and icet 4.0 for the arrangement", "known_error": "In our tests on 14 alloys of tetrahedral semiconductors, the gap (with spin–orbit coupling, where that was calculated) was on average 0.2 eV narrower than the measured one (mostly at low temperature)."}, "notes": ["In our tests two codes' mixing energies differed by up to 1.3 meV per atom, which here would be 0.09 eV in the interaction parameter.", "The cell holds only 2 S atoms, so it is a rough stand-in for a random alloy, above all for the bowing.", "The distances are means over each shared site's 4 nearest atoms.", "The formation energy is relative to hcp Be, trigonal Te and orthorhombic S₈."], "values": {"band_gap_eV": 2.69, "band_gap_with_spin_orbit_eV": 2.41, "gap_type": "indirect", "valence_top_at": "Γ", "conduction_bottom_at": "X", "bowing_at_this_x_eV": 1.7, "end_members_gaps_in_this_structure_eV": {"BeTe": 2.7, "BeS": 4.09}, "mixing_energy_meV_per_atom": 9.2, "interaction_parameter_eV_per_shared_site": 0.616, "formation_energy_eV_per_atom": -0.479, "density_g_per_cm3": 4.97, "volume_Å3_per_atom": 22.34, "volume_above_vegards_law_percent": 0.0, "mean_nearest_neighbour_distances_Å": {"Be–Te": 2.45, "Be–S": 2.19}}, "structure": {"cell": {"a": 5.633}, "sites": [["Be", "4a", 0, 0, 0], [{"Te": 0.969, "S": 0.031}, "4c", 0.25, 0.25, 0.25]], "relaxed_in": "r²SCAN", "starting_structure": "one between the relaxed BeTe and BeS, both begun in the structure of BeTe, which is a calculated one from the Materials Project"}, "ground_state": {"method": "r²SCAN", "program": "dft", "energy_above_hull_meV_per_atom": 9}, "notes_on_the_results": {"notes": ["The gap with spin–orbit coupling is HSE06's, less the 0.28 eV that the coupling takes from r²SCAN's gap in this cell.", "The structure is the supercell's average, in BeTe's symmetry, and the atoms lie up to 0.25 Å from its sites. A learned potential took the relaxation's first steps, and DFT finished it."]}, "run_times": {"this_property": ["r²SCAN single point, 3 runs (2 atoms): from 3 s (5×5×5 k-mesh) to 4 s (9×9×9 k-mesh) on 4 vCPUs (Intel Xeon), summing to 11 s.", "r²SCAN relaxation (2 atoms, 6×6×6 k-mesh, 4 steps): 5 s on 4 vCPUs (Intel Xeon).", "r²SCAN single point with band energies, 2 runs (2 atoms, 6×6×6 k-mesh): 4 s (bands at 5 k-points) and 6 s (bands at 52 k-points) on 4 vCPUs (Intel Xeon).", "r²SCAN+SOC single point with band energies, 2 runs (2 atoms, 5×5×5 k-mesh): 4 s (bands at 9 k-points) and 5 s (with a search for the band edges over many further k-points) on 4 vCPUs (Intel Xeon).", "The learned potential PET-MAD, first guess at the structure, which DFT may not use (2 atoms): 13 s on 4 vCPUs (AMD EPYC).", "r²SCAN single point, 4 runs (2 atoms): from 4 s (7×7×7 k-mesh, spin-polarised) to 9 s (520 k-points) on 4 vCPUs (AMD EPYC), summing to 24 s.", "r²SCAN relaxation (2 atoms, 7×7×7 k-mesh, 4 steps): 6 s on 4 vCPUs (AMD EPYC).", "r²SCAN relaxation (130 atoms, 2×2×2 k-mesh, 3 steps): 1.9 min on 16 vCPUs (AMD EPYC).", "r²SCAN single point with band energies, 7 runs (2 atoms): from 4 s (7×7×7 k-mesh, bands at 13 k-points) to 6 s (65 k-points, bands at 2 k-points) on 4 vCPUs (AMD EPYC), summing to 33 s.", "r²SCAN single point with band energies (130 atoms, 1 k-point, bands at 4 k-points): 39 s on 16 vCPUs (AMD EPYC).", "The learned potential PET-MAD, relaxations of the shaken end members, with the choice of their supercell (130 atoms): 1.8 min on 4 vCPUs (AMD EPYC).", "HSE06 single point with band energies, 4 runs (2 atoms, bands at 2 k-points): from 5 s (6×6×6 k-mesh) to 10 s (65 k-points) on 16 vCPUs (AMD EPYC), summing to 28 s.", "icet and the learned potential PET-MAD, search for a special quasirandom structure, and its relaxation to start DFT from (130 atoms): 79 s on 4 vCPUs (AMD EPYC).", "r²SCAN+SOC single point with band energies, 2 runs (2 atoms, 65 k-points, bands at 2 k-points): 5 to 9 s each on 4 vCPUs (AMD EPYC).", "r²SCAN+SOC single point with band energies (130 atoms, 1 k-point, bands at 2 k-points): 2.5 min on 16 vCPUs (AMD EPYC).", "HSE06 single point with unfolded bands (130 atoms, 1 k-point, bands at 2 k-points): 36 min on 32 vCPUs (AMD EPYC).", "Together these used 21 vCPU-hours.", "Of these, the runs added for a random alloy's supercell (methods run: r²SCAN, a learned potential, HSE06, r²SCAN+SOC) used 21 vCPU-hours.", "A calculation may also rest on runs that weren't added for it.", "Its runs, timed or not, include those on its pure end members."]}}